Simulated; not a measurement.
{"formula": "Fr2LiMoF6", "space_group": "Fm-3m", "property": "relaxed structure and formation energy", "method": {"name": "r²SCAN+U (U = 2.7 eV on Mo)", "program": "dft", "known_error": "On oxides and halides with a U in our tests, it missed measured formation enthalpies by 0.03 eV per atom and volumes by 1% on average."}, "notes": ["A learned potential took the relaxation's first steps, and DFT finished it. No distortion of lower symmetry was looked for, except any that an order of spins or orbitals brings, so the crystal may be unstable against one.", "The values with spin–orbit coupling rest on a further run, with no atom moved and the spins started along c. All the others leave it out.", "The hull is built from a list of measured and predicted phases of these elements, in the same method. Most of those were relaxed by a learned potential and then loosely by DFT, which in a few left the potential's cell as it was.", "The energies of the metals with a U, and of O₂, F₂ and Cl₂, each have a shift that is fitted to measured formation enthalpies.", "In our tests on fluorides of Cr and Co, the method favoured the metal's higher valence by about 0.2 eV per metal atom, which bears on the energy above the hull.", "The formation energy is relative to bcc Fr (a calculated form, as the solid has never been made), bcc Li, Mo's fitted energy and F₂'s fitted energy.", "Our list of phases has no other structure of this formula, so none was compared.", "Nearly all the compounds of Fr from which the hull is built are copies of like elements' compounds, so a missing competing phase is likelier than usual.", "Francium has no stable isotope, so this crystal is radioactive.", "The gap in r²SCAN+U may be too narrow, but a U on Mo or W can also open a gap in a crystal that is really a metal.", "r²SCAN+U can choose the wrong magnetic order, or give one to a crystal that really has none."], "caution": "Some of these results are doubtful; see the notes after them.", "values": {"formation_energy_eV_per_atom": -2.948, "energy_above_hull_meV_per_atom": 32, "band_gap_eV": 4.91, "gap_is_direct": true, "least_direct_gap_eV": 4.91, "density_g_per_cm3": 6.41, "volume_Å3_per_atom": 17.17, "magnetic_order": "ferromagnetic", "kind_of_order_is_decided_in_this_method": false, "net_moment_μB_per_formula_unit": 3.0, "formation_energy_with_spin_orbit_eV_per_atom": -2.947, "band_gap_with_spin_orbit_eV": 4.82, "dimensions_of_bonding": 3, "is_polar": false, "nearest_neighbours_Å": {"Mo–F": 2.09, "Li–F": 2.32, "Fr–F": 3.12}, "neighbours": {"Fr": "12 F at 3.12 Å [FrF₁₂ cuboctahedron]", "Li": "6 F at 2.32 Å [LiF₆ octahedron]", "Mo": "6 F at 2.09 Å [MoF₆ octahedron]", "F": "1 Mo at 2.09 Å, 1 Li at 2.32 Å and 4 Fr at 3.12 Å"}, "shortest_distances_of_other_pairs_Å": {"Fr–Li": 3.82, "Fr–Mo": 3.82}, "lowest_mixture_of_other_formulas": [{"formula": "Fr2MoF5", "space_group": "P4/mmm", "share_of_atoms": 0.8, "formation_energy_eV_per_atom": -2.93, "structure_is_by_analogy": true}, {"formula": "LiF", "space_group": "Fm-3m", "share_of_atoms": 0.2, "formation_energy_eV_per_atom": -3.182, "structure_is_from": "the Materials Project"}], "energy_above_that_mixture_meV_per_atom": 32}, "structure": {"cell": {"a": 8.822}, "sites": [["Fr", "8c", 0.25, 0.25, 0.25], ["Li", "4a", 0, 0, 0], ["Mo", "4b", 0.5, 0.5, 0.5], ["F", "24e", 0.2628, 0, 0]], "relaxed_in": "r²SCAN+U (U = 2.7 eV on Mo)", "before_relaxation": {"source": "a guess, made by putting other elements into another crystal's structure, with its cell estimated from like compounds, by learned potentials and a fit to DFT's volumes", "space_group": "Fm-3m", "cell": {"a": 8.72}, "sites": [["Fr", "8c", 0.25, 0.25, 0.25], ["Li", "4a", 0, 0, 0], ["Mo", "4b", 0.5, 0.5, 0.5], ["F", "24e", 0.2591, 0, 0]]}}, "notes_on_the_results": {"notes": ["Another state ties with parallel spins, which are shown by convention.", "The lowest orders that were compared lie within 1 meV per magnetic atom of each other, so in this method the crystal would order only below about 10 K, if at all, unless other pairs of spins couple more strongly.", "Through its 6 F, Li shares corners with 6 Mo. Through its 6 F, Mo shares corners with 6 Li. That count leaves out Fr.", "The relaxed crystal is itself among the listed phases, one built by analogy with a form of Cs₂LiMoF₆.", "The magnetic order is undecided, since the lowest states are too close to rank with confidence.", "The gap depends on the order: in r²SCAN+U and on the same k-points, another state, with opposed spins and no net moment, has a gap that is 0.09 eV wider.", "Occupations of the d shells' natural orbitals, out of 1 for each spin, with U = 2.7 eV on Mo: Mo, majority 0.99 × 3, 0.23 × 2 and minority 0.20 × 2, 0.09 × 3.", "The band gap is direct, at X. Both edges of the gap belong to the majority spin. The valence bands are as high at W, to within 0.01 eV."]}, "run_times": {"relaxation_and_ground_state": ["The learned potential PET-MAD, first guess at the structure, which DFT may not use (10 atoms): 8 s on 4 vCPUs (AMD EPYC).", "r²SCAN+U single point, 6 runs: from 5 s (10 atoms, 4×4×4 k-mesh, light settings) to 27 s (20 atoms, 32 k-points, spin-polarised, light settings) on 4 vCPUs (Intel Xeon), summing to 1.7 min.", "r²SCAN+U single point (20 atoms, 108 k-points, spin-polarised): 16 s on 16 vCPUs (Intel Xeon).", "r²SCAN+U relaxation (10 atoms, 4×4×4 k-mesh, spin-polarised, 4 steps): 35 s on 4 vCPUs (Intel Xeon).", "r²SCAN+U single point with band energies, 3 runs (10 atoms, spin-polarised): from 18 s (4×4×4 k-mesh, bands at 13 k-points) to 30 s (6×6×6 k-mesh, bands at 33 k-points) on 4 vCPUs (Intel Xeon), summing to 71 s.", "r²SCAN+U+SOC single point with band energies (10 atoms, 4×4×4 k-mesh, bands at 13 k-points): 1.7 min on 4 vCPUs (Intel Xeon).", "Together these used 26 vCPU-minutes."]}}